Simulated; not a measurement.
{"formula": "Ti2ON2", "space_group": "P1", "property": "relaxed structure and formation energy", "method": {"name": "r²SCAN", "program": "dft", "known_error": "On compounds other than oxides and halides in our tests, it missed measured formation enthalpies by 0.06 eV per atom and volumes by 1.6% on average. Its competing phases and elements may have used any of our builds. Put on one zero, their energies agreed within 0.13 meV per atom in nine of ten, but about one magnetic run in fifty ended in another state."}, "notes": ["A learned potential took the relaxation's first steps, and DFT finished it. No distortion of lower symmetry was looked for, except any that an order of spins or orbitals brings, so the crystal may be unstable against one.", "The hull is built from a list of measured and predicted phases of these elements, in the same method. Most of those were relaxed by a learned potential and then loosely by DFT, which in a few left the potential's cell as it was.", "In our tests the cohesive energies of 22 transition metals missed by 0.4 eV per atom on average, and a compound carries its elements' errors in proportion.", "A label such as Ti1 counts that element's sites, in the structure's order.", "The formation energy is relative to ω-Ti (lower in r²SCAN than its usual form), O₂ molecules and N₂ molecules.", "The gap in r²SCAN is typically 20 to 30% too narrow, by our tests."], "structure": {"cell": {"a": 8.148, "b": 8.153, "c": 8.175, "alpha": 109.46, "beta": 109.44, "gamma": 109.37}, "sites": [["Ti", "1a", 0, 0, 0], ["Ti", "1a", 0.0002, 0.5174, 0.5075], ["Ti", "1a", 0.0313, 0.8027, 0.2447], ["Ti", "1a", 0.1999, 0.2565, 0.4529], ["Ti", "1a", 0.236, 0.9663, 0.7018], ["Ti", "1a", 0.2427, 0.4586, 0.2041], ["Ti", "1a", 0.2826, 0.7539, 0.0333], ["Ti", "1a", 0.4426, 0.7062, 0.7333], ["Ti", "1a", 0.4898, 0.0177, 0.4941], ["Ti", "1a", 0.4885, 0.4938, 0.9814], ["Ti", "1a", 0.5309, 0.2908, 0.2468], ["Ti", "1a", 0.7024, 0.2672, 0.9567], ["Ti", "1a", 0.7418, 0.5409, 0.7852], ["Ti", "1a", 0.7529, 0.0532, 0.2951], ["Ti", "1a", 0.7929, 0.7542, 0.5335], ["Ti", "1a", 0.96, 0.2215, 0.7483], ["O", "1a", 0.2614, 0.733, 0.2711], ["O", "1a", 0.5022, 0.9614, 0.7259], ["O", "1a", 0.5305, 0.5592, 0.2718], ["O", "1a", 0.5416, 0.7801, 0.036], ["O", "1a", 0.7166, 0.7829, 0.7631], ["O", "1a", 0.7145, 0.9499, 0.479], ["O", "1a", 0.7679, 0.2658, 0.2167], ["O", "1a", 0.9531, 0.2447, 0.0102], ["N", "1a", 0.0347, 0.7734, 0.9869], ["N", "1a", 0.0367, 0.0146, 0.7668], ["N", "1a", 0.2169, 0.4676, 0.9497], ["N", "1a", 0.2203, 0.7388, 0.7692], ["N", "1a", 0.2309, 0.52, 0.4547], ["N", "1a", 0.2649, 0.2314, 0.224], ["N", "1a", 0.2702, 0.0548, 0.5042], ["N", "1a", 0.4473, 0.2327, 0.957], ["N", "1a", 0.4538, 0.4597, 0.7233], ["N", "1a", 0.487, 0.0464, 0.263], ["N", "1a", 0.726, 0.276, 0.7203], ["N", "1a", 0.7543, 0.497, 0.5312], ["N", "1a", 0.7677, 0.5426, 0.0457], ["N", "1a", 0.9384, 0.9932, 0.2169], ["N", "1a", 0.9793, 0.7305, 0.4439], ["N", "1a", 0.9977, 0.2768, 0.5412]], "relaxed_in": "r²SCAN", "before_relaxation": {"source": "a calculated one from the Materials Project", "space_group": "P1", "cell": {"a": 8.207, "b": 8.212, "c": 8.232, "alpha": 109.49, "beta": 109.43, "gamma": 109.37}, "sites": [["Ti", "1a", 0, 0, 0], ["Ti", "1a", 0.0012, 0.5173, 0.507], ["Ti", "1a", 0.0329, 0.8041, 0.2448], ["Ti", "1a", 0.2, 0.2566, 0.4525], ["Ti", "1a", 0.2369, 0.9658, 0.7011], ["Ti", "1a", 0.2433, 0.4569, 0.2032], ["Ti", "1a", 0.2838, 0.7541, 0.0341], ["Ti", "1a", 0.4422, 0.705, 0.7336], ["Ti", "1a", 0.4905, 0.0172, 0.4941], ["Ti", "1a", 0.4897, 0.4944, 0.9821], ["Ti", "1a", 0.5332, 0.2921, 0.2474], ["Ti", "1a", 0.7014, 0.2673, 0.9553], ["Ti", "1a", 0.7428, 0.5419, 0.7862], ["Ti", "1a", 0.7541, 0.0548, 0.2972], ["Ti", "1a", 0.7956, 0.7541, 0.535], ["Ti", "1a", 0.9603, 0.2209, 0.7489], ["O", "1a", 0.262, 0.7321, 0.271], ["O", "1a", 0.5018, 0.961, 0.7262], ["O", "1a", 0.5327, 0.5588, 0.273], ["O", "1a", 0.5425, 0.7813, 0.0358], ["O", "1a", 0.7164, 0.7822, 0.7631], ["O", "1a", 0.7163, 0.9503, 0.4804], ["O", "1a", 0.7675, 0.2659, 0.2158], ["O", "1a", 0.9531, 0.2447, 0.0095], ["N", "1a", 0.0356, 0.7738, 0.9869], ["N", "1a", 0.0384, 0.0149, 0.7681], ["N", "1a", 0.2186, 0.4673, 0.9497], ["N", "1a", 0.2195, 0.7384, 0.769], ["N", "1a", 0.2316, 0.5197, 0.4539], ["N", "1a", 0.2655, 0.2299, 0.2235], ["N", "1a", 0.2707, 0.0553, 0.5041], ["N", "1a", 0.4464, 0.2329, 0.9559], ["N", "1a", 0.4537, 0.4586, 0.7231], ["N", "1a", 0.4877, 0.0469, 0.264], ["N", "1a", 0.726, 0.2761, 0.7195], ["N", "1a", 0.7567, 0.497, 0.5327], ["N", "1a", 0.7692, 0.5435, 0.0465], ["N", "1a", 0.9383, 0.9939, 0.2173], ["N", "1a", 0.9797, 0.7305, 0.4426], ["N", "1a", 0.9989, 0.2788, 0.5426]]}}, "values": {"formation_energy_eV_per_atom": -2.129, "energy_above_hull_meV_per_atom": 63, "cohesive_energy_eV_per_atom": 6.49, "band_gap_eV": 1.3, "gap_is_direct": true, "least_direct_gap_eV": 1.3, "density_g_per_cm3": 4.43, "volume_Å3_per_atom": 10.47, "magnetic_order": "none", "dimensions_of_bonding": 3, "is_polar": true, "nearest_neighbours_Å": {"Ti–N": 1.93, "Ti–O": 2.0}, "neighbours": {"Ti1, Ti7, Ti10, Ti11 and Ti16": "4 N at 1.93 to 2.07 Å and 2 O at 2.04 to 2.15 Å", "Ti2, Ti3, Ti5 and Ti13": "5 N at 1.94 to 2.08 Å and 1 O at 2.10 to 2.15 Å", "Ti4": "6 N at 2.03 to 2.08 Å", "Ti6, Ti8, Ti12, Ti14 and Ti15": "3 N at 1.93 to 2.07 Å and 3 O at 2.00 to 2.13 Å", "Ti9": "3 N (1 at 1.93, 1 at 1.97 and 1 at 1.98 Å) and 3 O (1 at 2.06, 1 at 2.07 and 1 at 2.11 Å) [TiN₃O₃ octahedron, angles 80 to 103°]", "O1, O2, O3, O4, O5, O6, O7 and O8": "4 Ti at 2.00 to 2.15 Å", "N1, N2, N3, N4, N5, N6, N7, N8, N9, N10, N11, N12, N13, N14, N15 and N16": "4 Ti at 1.93 to 2.08 Å"}, "shortest_distances_of_other_pairs_Å": {"Ti–Ti": 2.93}, "lowest_mixture_of_other_formulas": [{"formula": "Ti8N9", "space_group": "P-1", "share_of_atoms": 0.637, "formation_energy_eV_per_atom": -1.872, "structure_is_from": "our own calculations"}, {"formula": "TiO2", "space_group": "I4_1/amd", "share_of_atoms": 0.3, "formation_energy_eV_per_atom": -3.326, "structure_is_from": "the Materials Project"}, {"formula": "N2", "space_group": "Pa-3", "share_of_atoms": 0.062, "formation_energy_eV_per_atom": -0.016, "structure_is_from": "the Materials Project"}], "energy_above_that_mixture_meV_per_atom": 63}, "notes_on_the_results": {"notes": ["Through its 0 to 3 O and 3 to 6 N, each Ti shares edges with 6 Ti, and corners with 6 Ti (Ti–N/O–Ti 123 to 134°).", "The TiO₂ in the mixture lies 14 meV per atom below its usual form, which is in space group P4_2/mnm (COD 9001681).", "Another structure of this formula, one from the Materials Project in space group P1 too, lies 4 meV per atom below the crystal, which counts as a tie, and has nearly the same volume.", "No moments survive from a start with parallel spins.", "The band gap is direct, at Γ. The valence bands are as high at a point near k = (0.12, −0.13, 0.15), to within 0.01 eV. Here k is in the reciprocal axes of the conventional cell."]}, "run_times": {"relaxation_and_ground_state": ["The learned potential PET-MAD, first guess at the structure, which DFT may not use (40 atoms): 12 s on 4 vCPUs (Intel Xeon).", "r²SCAN single point, 2 runs (40 atoms): 30 s (3×3×3 k-mesh, spin-polarised) and 61 s (96 k-points) on 16 vCPUs (Intel Xeon).", "r²SCAN relaxation (40 atoms, 3×3×3 k-mesh, 5 steps): 17 s on 16 vCPUs (AMD EPYC).", "r²SCAN single point with band energies, 3 runs (40 atoms, 3×3×3 k-mesh): from 33 s (bands at 19 k-points) to 2.2 min (bands at 133 k-points) on 16 vCPUs (Intel Xeon), summing to 3.5 min.", "Together these used 86 vCPU-minutes."]}}